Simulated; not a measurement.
{"formula": "Ag7NbS6", "space_group": "P1", "property": "spin–orbit splittings at the band edges", "method": {"name": "r²SCAN with spin–orbit coupling", "program": "dft", "known_error": "In our tests on 11 semiconductors with no atom heavier than tellurium, r²SCAN's split-off energies were typically 5% under the measured ones (in Carrier and Wei, arXiv:cond-mat/0403409), while its gaps are usually too narrow, and its spin splittings have had only one test against measurement (Sakano et al., arXiv:1205.3005)."}, "notes": ["The bands, and so the gap, were made self-consistent with spin–orbit coupling, with no atom moved.", "Coordinates of k are in the reciprocal axes of the conventional cell.", "The remaining notes are on the crystal's structure and ground state.", "r²SCAN puts Cu's and Ag's filled d levels too high, so such a compound's gap is typically 0.6 to 1.1 eV too narrow, and can close."], "structure": {"cell": {"a": 7.282, "b": 7.412, "c": 7.423, "alpha": 115.79, "beta": 118.73, "gamma": 93.5}, "sites": [["Ag", "1a", 0, 0, 0], ["Ag", "1a", 0.0437, 0.6694, 0.1599], ["Ag", "1a", 0.3225, 0.4971, 0.6529], ["Ag", "1a", 0.528, 0.8174, 0.5908], ["Ag", "1a", 0.6766, 0.1045, 0.1155], ["Ag", "1a", 0.7653, 0.552, 0.3891], ["Ag", "1a", 0.9189, 0.344, 0.6737], ["Nb", "1a", 0.2186, 0.0875, 0.6916], ["S", "1a", -0.0025, 0.3704, 0.2298], ["S", "1a", 0.2823, 0.8986, 0.8816], ["S", "1a", 0.357, 0.04, 0.4554], ["S", "1a", 0.3487, 0.4455, 0.9808], ["S", "1a", 0.7276, 0.6081, 0.7391], ["S", "1a", 0.8357, 0.952, 0.4205]], "relaxed_in": "r²SCAN", "starting_structure": "a calculated one from the Alexandria database"}, "values": {"r²SCAN_gap_without_the_coupling_eV": 0.95, "r²SCAN_gap_with_the_coupling_eV": 0.94, "valence_top_at": "near k = (0.01, −0.05, 0)", "conduction_bottom_at": "Γ", "valence_spin_splitting_meV": 12, "valence_spin_splitting_coefficient_α_eV_Å": 0.14, "conduction_spin_splitting_meV": 0, "conduction_spin_splitting_coefficient_α_eV_Å": "under 0.05"}, "ground_state": {"method": "r²SCAN", "program": "dft", "energy_above_hull_meV_per_atom": 36, "magnetic_order": "none"}, "notes_on_the_results": {"notes": ["Without the coupling, neither edge is a threefold level that lies clear of the other bands, so no split-off energy is given.", "Spins at the valence edge: the band's two branches lie 12 meV apart. The edge lies 0.050 Å⁻¹ from Γ, where time reversal makes them meet, and 3.5 meV higher than the band there. Near Γ they part by 2αk, with a linear coefficient α of 0.14 eV Å roughly along [2 3 2] and next to nothing across it. The spins mix Rashba's pattern with a radial one. Their component along any one axis makes up at most 90% of their squared length, with each direction of k weighted by its splitting squared. Rashba's pattern makes up 63% of the spins' squared length, with the same weights.", "Spins at the conduction edge: the band's two branches lie within 1 meV of each other. Near Γ they have no splitting that is linear in k, or one with a coefficient under 0.05 eV Å. The fit gives about 0.037, which is too small to be resolved here."]}, "run_times": {"this_property": ["r²SCAN+SOC single point with band energies (14 atoms, 4×4×4 k-mesh, with a search for the band edges over many further k-points): 83 s on 16 vCPUs (AMD EPYC)."]}}